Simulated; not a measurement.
{"formula": "La3BiO7", "space_group": "Cmcm", "property": "effective masses", "method": {"name": "r²SCAN without spin–orbit coupling or phonons, as the bare bands' conductivity masses, averaged over each edge's carriers at 300 K", "program": "The DFT code and BoltzTraP2 26.3.1", "known_error": "In our tests against HSE06 with spin–orbit coupling, r²SCAN's mean masses were 8% off for the electrons of 12 semiconductors and 13% off for the holes of nine, which were mostly too light."}, "notes": ["A carrier's mass is the harmonic mean over directions.", "The distance to the next band is the least at one k-point, among the states within 0.1 eV of the edge.", "Spin–orbit coupling on its heavy atoms can change the masses markedly.", "Coordinates of k are in the reciprocal axes of the conventional cell.", "The remaining notes are on the crystal's structure and ground state.", "The gap in r²SCAN is typically 20 to 30% too narrow, by our tests."], "values": {"electron_mass_mₑ": 0.76, "electron_masses_by_direction_mₑ": {"along a": 0.53, "along b": 0.91, "along c": 1.1}, "electron_density_of_states_mass_mₑ": 0.76, "effective_density_of_conduction_states_at_300_K_per_cm3": 1.7e+19, "conduction_bottom_at": "Γ", "distance_to_the_next_conduction_band_eV": 1.16, "hole_mass_mₑ": 2.2, "hole_masses_by_direction_mₑ": {"along b": 1.3, "along a": 2.3, "along c": 6.9}, "hole_density_of_states_mass_mₑ": 2.6, "effective_density_of_valence_states_at_300_K_per_cm3": 1e+20, "valence_top_at": "zone-boundary point k = (1, 0, 0)", "distance_to_the_next_valence_band_eV": 0.0}, "structure": {"cell": {"a": 11.244, "b": 7.741, "c": 7.941}, "sites": [["La", "4a", 0, 0, 0], ["La", "8g", 0.229, 0.2903, 0.25], ["Bi", "4b", 0, 0.5, 0], ["O", "4c", 0, 0.4086, 0.25], ["O", "8g", 0.1312, 0.021, 0.25], ["O", "16h", 0.1284, 0.3075, 0.535]], "relaxed_in": "r²SCAN", "starting_structure": "a guess, made by putting other elements into another crystal's structure, and relaxing or resizing it with learned potentials"}, "ground_state": {"method": "r²SCAN", "program": "dft", "energy_above_hull_meV_per_atom": 10, "magnetic_order": "none"}, "notes_on_the_results": {"notes": ["The remaining notes are on the crystal's structure and ground state.", "The crystal lies 10 meV per atom above another structure of this formula, one from Alexandria in space group Cmcm too but with its atoms arranged differently."]}, "run_times": {"this_property": ["r²SCAN single point with band energies, 5 runs (22 atoms, 36 k-points): from 10 s (bands at 36 k-points) to 29 s (bands at 320 k-points) on 16 vCPUs (AMD EPYC), summing to 99 s.", "BoltzTraP2, band interpolation and Boltzmann transport (22 atoms, 5 bands, 427 irreducible k-points): 4 s on 4 vCPUs (AMD EPYC).", "Together these used 27 vCPU-minutes."]}}